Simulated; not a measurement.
{"formula": "Mn2TaAl", "space_group": "P4/mmm", "property": "magnetic ground state among collinear orders", "method": {"name": "r²SCAN", "program": "dft", "known_error": "On metals of V to Ni other than oxides and halides in our tests, it told rightly whether a magnet has a net moment or is an antiferromagnet in 82 of 96, made strong magnets' net moments 14% too large on average, and gave moments to 13 of 22 that have no magnetic order. Its competing phases and elements may have used any of our builds. Put on one zero, their energies agreed within 0.13 meV per atom in nine of ten, but about one magnetic run in fifty ended in another state."}, "notes": ["The moments are spins alone, and a site's is that within a sphere whose radius is about 0.4 of its atom's shortest bond.", "The values with spin–orbit coupling rest on a further run, with no atom moved and the spins started along c. All the others leave it out.", "The polarisation is averaged over about 0.1 eV.", "Moments that are too large can reverse the polarisation's sign, as they do in iron.", "In our tests r²SCAN made most magnetic metals' net moments too large, a few by over half. A weak moment can be several times too large, and even a large one may not be real.", "The magnetic orders were compared without spin–orbit coupling, which is strong on Ta, and can change which is lowest.", "r²SCAN's large moments on Mn made several metals' volumes over 5% too large in our tests."], "caution": "Some of these results are doubtful; see the notes after them.", "structure": {"cell": {"a": 3.169, "c": 5.915}, "sites": [["Mn", "2g", 0, 0, 0.2488], ["Ta", "1c", 0.5, 0.5, 0], ["Al", "1d", 0.5, 0.5, 0.5]], "relaxed_in": "r²SCAN", "starting_structure": "a calculated one from the Open Quantum Materials Database"}, "values": {"magnetic_order": "ferrimagnetic", "kind_of_order_is_decided_in_this_method": false, "net_moment_μB_per_formula_unit": 4.7, "magnetisation_T": 0.92, "site_moments_μB": {"Mn": 3.03, "Ta": -0.77, "Al": -0.14}, "spin_polarisation_at_fermi_level_percent": 8, "with_spin_orbit": {"sizes_of_spin_moments_μB": {"Mn": 3.02, "Ta": 0.76}, "net_spin_moment_μB_per_formula_unit": 4.7}, "without_it_on_the_same_k_points": {"sizes_of_spin_moments_μB": {"Mn": 3.03, "Ta": 0.77}, "net_spin_moment_μB_per_formula_unit": 4.7}, "list_of_orders": [{"order": "parallel spins on Mn with Ta opposed", "energy_meV_per_magnetic_atom": 0}, {"order": "spins opposed in none of the Mn–Mn pairs at 2.94 Å, all at 2.97 Å and half at 3.17 Å", "energy_meV_per_magnetic_atom": 29}, {"order": "spins opposed in none of the Mn–Mn pairs at 2.94 Å, all at 2.97 Å and none at 3.17 Å", "energy_meV_per_magnetic_atom": 35}, {"order": "spins opposed in all of the Mn–Mn pairs at 2.94 Å, none at 2.97 Å and none at 3.17 Å", "energy_meV_per_magnetic_atom": 124}]}, "ground_state": {"method": "r²SCAN", "program": "dft", "energy_above_hull_meV_per_atom": 82}, "notes_on_the_results": {"notes": ["By their coarse meshes of k-points, the list's energies can be several meV off.", "Another structure of this formula, one from the Materials Project in space group Fm-3m, lies 58 meV per atom below the crystal.", "The magnetic order is undecided, since the lowest states are too close to rank with confidence. One of them has opposed spins and no net moment, and the values are for another.", "This is the lowest state found from 13 collinear starts. The list's distances and energies, per Mn, are from rougher runs with fewer k-points, on the structure relaxed from parallel spins. With the two compared states relaxed and with the full k-points, the best other state whose large spins aren't parallel (spins opposed in none of the pairs at 2.94 Å, all at 2.97 Å and none at 3.17 Å) lies 2.2 meV per Mn higher. The best other state turns over less often than the simplest orders do, as with two layers up and two down, or unevenly, as with one spin in four. Against parallel spins, the lowest of the simplest lies at +104 meV per Mn with the full k-points. The list leaves out further states, from +128 up.", "The best other state, which lay at +35 meV per Mn in the rougher runs, has relaxed into a structure that differs from the ground state's by a strain of up to 3.8%. A start with parallel spins that is relaxed from there reaches no clearly lower form."]}}